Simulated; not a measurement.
{"formula": "NiRh14Ir", "space_group": "Amm2", "property": "relaxed structure and formation energy", "method": {"name": "r²SCAN", "program": "dft", "known_error": "On magnetic metals in our tests, it missed measured formation enthalpies by 0.08 eV per atom and volumes by 2% on average. Its competing phases and elements may have used any of our builds. Put on one zero, their energies agreed within 0.13 meV per atom in nine of ten, but about one magnetic run in fifty ended in another state."}, "notes": ["A learned potential took the relaxation's first steps, and DFT finished it. No distortion of lower symmetry was looked for, except any that an order of spins or orbitals brings, so the crystal may be unstable against one.", "The values with spin–orbit coupling rest on a further run, with no atom moved and the spins started along c. All the others leave it out.", "The hull is built from a list of measured and predicted phases of these elements, in the same method. Most of those were relaxed by a learned potential and then loosely by DFT, which in a few left the potential's cell as it was.", "In our tests the cohesive energies of 22 transition metals missed by 0.4 eV per atom on average, and a compound carries its elements' errors in proportion.", "The states at the Fermi level are averaged over about 0.1 eV.", "A label such as Rh1 counts that element's sites, in the structure's order.", "The formation energy is relative to ferromagnetic fcc Ni, fcc Rh and fcc Ir.", "Our list of phases has no other structure of this formula, so none was compared.", "r²SCAN can give a metal moments that are too large, or that the real one lacks, and can choose the wrong order."], "structure": {"cell": {"a": 8.746, "b": 5.362, "c": 9.299}, "sites": [["Ni", "2a", 0, 0, 0], ["Rh", "2b", 0.5, 0, 0.1664], ["Rh", "2b", 0.5, 0, 0.6669], ["Rh", "4c", 0.2486, 0, 0.3336], ["Rh", "4c", 0.2489, 0, 0.8336], ["Rh", "4d", 0, 0.249, 0.2504], ["Rh", "4e", 0.5, 0.2497, 0.9167], ["Rh", "8f", 0.2469, 0.2496, 0.0825], ["Ir", "2a", 0, 0, 0.4987]], "relaxed_in": "r²SCAN", "before_relaxation": {"source": "a calculated one from the Alexandria database", "space_group": "Amm2", "cell": {"a": 8.874, "b": 5.417, "c": 9.394}, "sites": [["Ni", "2a", 0, 0, 0], ["Rh", "2b", 0.5, 0, 0.1664], ["Rh", "2b", 0.5, 0, 0.6667], ["Rh", "4c", 0.2479, 0, 0.3338], ["Rh", "4c", 0.2491, 0, 0.8336], ["Rh", "4d", 0, 0.2492, 0.2505], ["Rh", "4e", 0.5, 0.2498, 0.9167], ["Rh", "8f", 0.2469, 0.2497, 0.0826], ["Ir", "2a", 0, 0, 0.4993]]}}, "values": {"formation_energy_eV_per_atom": 0.026, "energy_above_hull_meV_per_atom": 32, "cohesive_energy_eV_per_atom": 5.47, "band_gap_eV": 0.0, "states_at_fermi_level_per_eV_per_atom": 1.24, "unenhanced_sommerfeld_coefficient_mJ_per_K2_per_mol_of_atoms": 2.93, "density_g_per_cm3": 12.88, "volume_Å3_per_atom": 13.63, "magnetic_order": "antiferromagnetic", "kind_of_order_is_decided_in_this_method": true, "net_moment_μB_per_formula_unit": 0.0, "formation_energy_with_spin_orbit_eV_per_atom": 0.024, "band_gap_with_spin_orbit_eV": 0.0, "states_at_fermi_level_with_spin_orbit_per_eV_per_atom": 1.25, "dimensions_of_bonding": 3, "is_polar": true, "nearest_neighbours_Å": {"Ni–Rh": 2.65, "Rh–Ir": 2.66, "Rh–Rh": 2.66}, "neighbours": {"Ni": "10 Rh (4 at 2.65, 2 at 2.67 and 4 at 2.68 Å) and 2 Ir at 2.68 Å [anticuboctahedron]", "Rh1, Rh2 and Rh6": "12 Rh at 2.68 to 2.71 Å [anticuboctahedron]", "Rh3": "1 Ir at 2.66 Å and 11 Rh (2 at 2.67, 4 at 2.68 and 5 at 2.69 Å) [cuboctahedron]", "Rh4": "1 Ni at 2.67 Å and 11 Rh (4 at 2.67, 2 at 2.68 and 5 at 2.69 Å) [cuboctahedron]", "Rh5": "8 Rh (2 at 2.66, 5 at 2.67 and 1 at 2.69 Å), 2 Ir at 2.67 and 2.70 Å and 2 Ni at 2.68 Å [anticuboctahedron]", "Rh7": "1 Ni at 2.65 Å, 1 Ir at 2.66 Å and 10 Rh at 2.66 to 2.71 Å [cuboctahedron]", "Ir": "10 Rh (6 at 2.66, 2 at 2.67 and 2 at 2.70 Å) and 2 Ni at 2.68 Å [anticuboctahedron]"}, "lowest_mixture_of_other_formulas": [{"formula": "Rh", "share_of_atoms": 0.609}, {"formula": "Rh4Ir", "space_group": "I4/m", "share_of_atoms": 0.312, "formation_energy_eV_per_atom": -0.018, "structure_is_from": "Alexandria"}, {"formula": "Ni4Rh", "space_group": "I4/m", "share_of_atoms": 0.078, "formation_energy_eV_per_atom": -0.002, "structure_is_from": "Alexandria"}], "energy_above_that_mixture_meV_per_atom": 32}, "run_times": {"relaxation_and_ground_state": ["The learned potential PET-OMat, first guess at the structure, which DFT may not use (16 atoms): 14 s on 4 vCPUs (Intel Xeon).", "r²SCAN single point, 2 runs (16 atoms): 42 s (48 k-points, spin-polarised) and 90 s (180 k-points, light settings) on 4 vCPUs (Intel Xeon).", "r²SCAN single point, 11 runs (spin-polarised): from 36 s (16 atoms, 180 k-points, light settings) to 6.7 min (32 atoms, 432 k-points) on 16 vCPUs, summing to 20 min.", "r²SCAN relaxation, 3 runs (spin-polarised): from 93 s (16 atoms, 180 k-points, 4 steps) to 7.8 min (32 atoms, 432 k-points, 4 steps) on 16 vCPUs (Intel Xeon), summing to 14 min.", "r²SCAN single point with band energies (32 atoms, 432 k-points, bands at 112 k-points, spin-polarised): 3.7 min on 16 vCPUs (AMD EPYC).", "r²SCAN single point with density of states (32 atoms, 60 k-points, 480-point k-mesh for the density of states, spin-polarised): 3.3 min on 16 vCPUs (Intel Xeon).", "r²SCAN+SOC single point with density of states (32 atoms, 60 k-points, 480-point k-mesh for the density of states): 8.1 min on 16 vCPUs (Intel Xeon).", "Together these used 13 vCPU-hours."]}}